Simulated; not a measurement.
{"series": "added I, on bare Ni(100)", "what_changes": "the coverage", "about": "These values are gathered from the members' own records, and the series may have further members that aren't given here. A pair of members is compared in the methods that have both. The methods disagree on it if two put it in opposite orders, each by more than any stated margin, and it's otherwise too close to tell if one is within that margin. Signs are counted likewise. A percentage is null where the mean size is within the margin. Agreement between methods doesn't show that they're right.", "quantities": [{"quantity": "the mean energy of 1/2 I₂(g) → I(surface), in eV", "methods_and_checks": ["r²SCAN+rVV10, on the lowest structures that a search on learned potentials and DFT's relaxations found. A mean or a change counts from the starting surface. The cell keeps the untreated lattice, so a modified layer can be strained. Energies have no zero-point, thermal or spin–orbit terms, and none is a barrier. Against measurements, r²SCAN+rVV10 overbound atoms on metals by a mean 12% of their bonds (28% for halogens), where RPBE erred by 5%, and its shifts of levels were off by 38%. Both missed our marks."], "members": [{"member": "1.0 per nm², or 1/16 for each (1×1) cell of the unreconstructed face", "note": "The added atoms lie on the surface, and break none of its back bonds. Its own record lists a doubt.", "r²SCAN+rVV10": -2.79, "RPBE": -1.86, "rev-vdW-DF2": -2.46}, {"member": "4.2 per nm², or 1/4 for each (1×1) cell of the unreconstructed face", "note": "The added atoms lie on the surface, and break none of its back bonds. Its own record lists a doubt.", "r²SCAN+rVV10": -2.78, "RPBE": -1.8, "rev-vdW-DF2": -2.42}, {"member": "8.3 per nm², or 1/2 for each (1×1) cell of the unreconstructed face", "note": "Back bonds broken in the cell: 8. Added atoms that lie beneath a neighbour: 0. Atoms other than H, N, O, S and halogens that lie over 1.2 Å from the starting places that they best match: 1 Ni (up to 5.4 Å; 1 lifted by over 1.5 Å, and at most 2.1). New bonds among the surface's own atoms: 4 Ni–Ni. Its own record lists a doubt.", "r²SCAN+rVV10": -1.96, "RPBE": -1.02, "rev-vdW-DF2": -1.65}, {"member": "12.5 per nm², or 3/4 for each (1×1) cell of the unreconstructed face", "note": "Back bonds broken in the cell: 16. Added atoms that lie beneath a neighbour: 2. Atoms other than H, N, O, S and halogens that lie over 1.2 Å from the starting places that they best match: 2 Ni (up to 6.0 Å; 2 lifted by over 1.5 Å, and at most 5.0). Its own record lists a doubt.", "r²SCAN+rVV10": -1.5, "RPBE": -0.7, "rev-vdW-DF2": -1.23}], "agreement": {"margin": 0.03, "RPBE against r²SCAN+rVV10": {"on_each_member's_sign": {"agree": 4, "disagree": 0}, "on_each_pair's_order": {"agree": 5, "disagree": 0, "too_close_to_tell": 1}, "mean_difference": 0.912, "mean_absolute_difference_as_percent_of_the_mean_size": 40.4, "mean_absolute_difference_in_changes_between_members_as_percent_of_their_mean_size": 11.7}, "rev-vdW-DF2 against r²SCAN+rVV10": {"on_each_member's_sign": {"agree": 4, "disagree": 0}, "on_each_pair's_order": {"agree": 5, "disagree": 0, "too_close_to_tell": 1}, "mean_difference": 0.318, "mean_absolute_difference_as_percent_of_the_mean_size": 14.1, "mean_absolute_difference_in_changes_between_members_as_percent_of_their_mean_size": 6.2}}}, {"quantity": "the change of the work function, in eV", "methods_and_checks": [{"for": ["1.0 per nm², or 1/16 for each (1×1) cell of the unreconstructed face", "4.2 per nm², or 1/4 for each (1×1) cell of the unreconstructed face"], "about": "r²SCAN+rVV10, on the lowest structures that a search on learned potentials and DFT's relaxations found. A mean or a change counts from the starting surface. The cell keeps the untreated lattice, so a modified layer can be strained. Energies have no zero-point, thermal or spin–orbit terms, and none is a barrier. Against measurements, r²SCAN+rVV10 overbound atoms on metals by a mean 12% of their bonds (28% for halogens), where RPBE erred by 5%, and its shifts of levels were off by 38%. Both missed our marks."}, {"for": ["8.3 per nm², or 1/2 for each (1×1) cell of the unreconstructed face", "12.5 per nm², or 3/4 for each (1×1) cell of the unreconstructed face"], "about": "r²SCAN+rVV10, on the lowest structures that a search on learned potentials and DFT's relaxations found. A mean or a change counts from the starting surface. The cell keeps the untreated lattice, so a modified layer can be strained. Energies have no zero-point, thermal or spin–orbit terms, and none is a barrier. Against measurements, r²SCAN+rVV10 overbound atoms on metals by a mean 12% of their bonds (28% for halogens), where RPBE erred by 5%, and its shifts of levels were off by 38%. Both missed our marks. A rebuilt layer's shift of levels depends on the structure that its search ended in, which all the methods share. In 76 such layers a second search moved it by a mean 22% (0.24 eV) in r²SCAN+rVV10, and by up to 2 eV, with a change of sign. It moved 78 plain overlayers' shifts by a mean 4%, and seven of those by 0.05 to 0.5 eV."}], "members": [{"member": "1.0 per nm², or 1/16 for each (1×1) cell of the unreconstructed face", "note": "Its own record lists a doubt.", "r²SCAN+rVV10": -0.3, "RPBE": -0.28, "rev-vdW-DF2": -0.31}, {"member": "4.2 per nm², or 1/4 for each (1×1) cell of the unreconstructed face", "note": "Its own record lists a doubt.", "r²SCAN+rVV10": -0.8, "RPBE": -0.75, "rev-vdW-DF2": -0.85}, {"member": "8.3 per nm², or 1/2 for each (1×1) cell of the unreconstructed face", "note": "Its own record lists a doubt.", "r²SCAN+rVV10": 0.21, "RPBE": 0.21, "rev-vdW-DF2": 0.07}, {"member": "12.5 per nm², or 3/4 for each (1×1) cell of the unreconstructed face", "note": "Its own record lists a doubt.", "r²SCAN+rVV10": 0.92, "RPBE": 0.87, "rev-vdW-DF2": 0.68}], "agreement": {"margin": 0.03, "RPBE against r²SCAN+rVV10": {"on_each_member's_sign": {"agree": 4, "disagree": 0}, "on_each_pair's_order": {"agree": 6, "disagree": 0}, "mean_difference": 0.005, "mean_absolute_difference_as_percent_of_the_mean_size": 5.4, "mean_absolute_difference_in_changes_between_members_as_percent_of_their_mean_size": 5.6}, "rev-vdW-DF2 against r²SCAN+rVV10": {"on_each_member's_sign": {"agree": 4, "disagree": 0}, "on_each_pair's_order": {"agree": 6, "disagree": 0}, "mean_difference": -0.11, "mean_absolute_difference_as_percent_of_the_mean_size": 19.7, "mean_absolute_difference_in_changes_between_members_as_percent_of_their_mean_size": 13.8}}}, {"quantity": "the energy to take off Ni(g), in eV", "methods_and_checks": ["r²SCAN+rVV10. Each value is one local removal from the lowest structure that a search found, with ligands from within 5 Å. What stays behind was only relaxed, so a value is an upper bound, and can jump by several eV between members with the atom that was within reach and how well its hole heals. All the methods share those structures, so their agreement doesn't make such a jump a trend in etching. None has been checked against a measurement. The cell keeps the untreated lattice, so a modified layer can be strained. Energies have no zero-point, thermal or spin–orbit terms, and none is a barrier."], "members": [{"member": "1.0 per nm², or 1/16 for each (1×1) cell of the unreconstructed face", "note": "Bonds cut: 8 Ni–Ni and 1 Ni–I. Its own record lists a doubt.", "r²SCAN+rVV10": 5.4, "RPBE": 4.57, "rev-vdW-DF2": 5.45}, {"member": "4.2 per nm², or 1/4 for each (1×1) cell of the unreconstructed face", "note": "Bonds cut: 8 Ni–Ni and 1 Ni–I. Its own record lists a doubt.", "r²SCAN+rVV10": 5.41, "RPBE": 4.47, "rev-vdW-DF2": 5.4}], "agreement": {"margin": 0.03, "all methods": {"on_each_member's_sign": {"agree": 2, "disagree": 0}, "on_each_pair's_order": {"agree": 0, "disagree": 0, "too_close_to_tell": 1}}, "RPBE against r²SCAN+rVV10": {"on_each_member's_sign": {"agree": 2, "disagree": 0}, "on_each_pair's_order": {"agree": 0, "disagree": 0, "too_close_to_tell": 1}, "mean_difference": -0.885, "mean_absolute_difference_as_percent_of_the_mean_size": 16.4, "mean_absolute_difference_in_changes_between_members_as_percent_of_their_mean_size": null}, "rev-vdW-DF2 against r²SCAN+rVV10": {"on_each_member's_sign": {"agree": 2, "disagree": 0}, "on_each_pair's_order": {"agree": 0, "disagree": 0, "too_close_to_tell": 1}, "mean_difference": 0.02, "mean_absolute_difference_as_percent_of_the_mean_size": 0.6, "mean_absolute_difference_in_changes_between_members_as_percent_of_their_mean_size": null}}}, {"quantity": "the energy to take off NiI₂(g), in eV", "methods_and_checks": ["r²SCAN+rVV10. Each value is one local removal from the lowest structure that a search found, with ligands from within 5 Å. What stays behind was only relaxed, so a value is an upper bound, and can jump by several eV between members with the atom that was within reach and how well its hole heals. All the methods share those structures, so their agreement doesn't make such a jump a trend in etching. None has been checked against a measurement. The cell keeps the untreated lattice, so a modified layer can be strained. Energies have no zero-point, thermal or spin–orbit terms, and none is a barrier."], "members": [{"member": "4.2 per nm², or 1/4 for each (1×1) cell of the unreconstructed face", "note": "Bonds cut: 8 Ni–Ni and 7 Ni–I. It had 1 of its 2 ligands, and took 1 from other atoms. Its own record lists a doubt.", "r²SCAN+rVV10": 6.62, "RPBE": 4.32, "rev-vdW-DF2": 6.25}, {"member": "8.3 per nm², or 1/2 for each (1×1) cell of the unreconstructed face", "note": "Bonds cut: 4 Ni–Ni and 5 Ni–I. It had 2 of its 2 ligands already. Its own record lists a doubt.", "r²SCAN+rVV10": 1.7, "RPBE": 0.08, "rev-vdW-DF2": 1.83}, {"member": "12.5 per nm², or 3/4 for each (1×1) cell of the unreconstructed face", "note": "Bonds cut: 3 Ni–I. It had 2 of its 2 ligands already. Its own record lists a doubt.", "r²SCAN+rVV10": 1.7, "RPBE": 0.51, "rev-vdW-DF2": 1.52}], "agreement": {"margin": 0.03, "all methods": {"on_each_member's_sign": {"agree": 3, "disagree": 0}, "on_each_pair's_order": {"agree": 2, "disagree": 1}}, "RPBE against r²SCAN+rVV10": {"on_each_member's_sign": {"agree": 3, "disagree": 0}, "on_each_pair's_order": {"agree": 2, "disagree": 0, "too_close_to_tell": 1}, "mean_difference": -1.7, "mean_absolute_difference_as_percent_of_the_mean_size": 51.0, "mean_absolute_difference_in_changes_between_members_as_percent_of_their_mean_size": 22.6}, "rev-vdW-DF2 against r²SCAN+rVV10": {"on_each_member's_sign": {"agree": 3, "disagree": 0}, "on_each_pair's_order": {"agree": 2, "disagree": 0, "too_close_to_tell": 1}, "mean_difference": -0.14, "mean_absolute_difference_as_percent_of_the_mean_size": 6.8, "mean_absolute_difference_in_changes_between_members_as_percent_of_their_mean_size": 10.2}}}, {"quantity": "the energy to take off NiI(g), in eV", "methods_and_checks": ["r²SCAN+rVV10. Each value is one local removal from the lowest structure that a search found, with ligands from within 5 Å. What stays behind was only relaxed, so a value is an upper bound, and can jump by several eV between members with the atom that was within reach and how well its hole heals. All the methods share those structures, so their agreement doesn't make such a jump a trend in etching. None has been checked against a measurement. The cell keeps the untreated lattice, so a modified layer can be strained. Energies have no zero-point, thermal or spin–orbit terms, and none is a barrier."], "members": [{"member": "8.3 per nm², or 1/2 for each (1×1) cell of the unreconstructed face", "note": "Bonds cut: 4 Ni–Ni and 4 Ni–I. It had 1 of its 1 ligand already. For this product no atom was tried with its neighbours' ligands, which could cost less. Its own record lists a doubt.", "r²SCAN+rVV10": 2.91, "RPBE": 2.0, "rev-vdW-DF2": 2.97}, {"member": "12.5 per nm², or 3/4 for each (1×1) cell of the unreconstructed face", "note": "Bonds cut: 3 Ni–I. It had 1 of its 1 ligand already. For this product no atom was tried with its neighbours' ligands, which could cost less. Its own record lists a doubt.", "r²SCAN+rVV10": 3.65, "RPBE": 2.32, "rev-vdW-DF2": 3.1}], "agreement": {"margin": 0.03, "all methods": {"on_each_member's_sign": {"agree": 2, "disagree": 0}, "on_each_pair's_order": {"agree": 1, "disagree": 0}}, "RPBE against r²SCAN+rVV10": {"on_each_member's_sign": {"agree": 2, "disagree": 0}, "on_each_pair's_order": {"agree": 1, "disagree": 0}, "mean_difference": -1.12, "mean_absolute_difference_as_percent_of_the_mean_size": 34.1, "mean_absolute_difference_in_changes_between_members_as_percent_of_their_mean_size": 56.8}, "rev-vdW-DF2 against r²SCAN+rVV10": {"on_each_member's_sign": {"agree": 2, "disagree": 0}, "on_each_pair's_order": {"agree": 1, "disagree": 0}, "mean_difference": -0.245, "mean_absolute_difference_as_percent_of_the_mean_size": 9.3, "mean_absolute_difference_in_changes_between_members_as_percent_of_their_mean_size": 82.4}}}]}